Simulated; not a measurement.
{"formula": "BiSnSbO6", "space_group": "P312", "property": "point defect", "of": {"defect": "Nb on Sn's site"}, "method": {"name": "DD-RSH-CAM supercell at one k-point, with the atoms held where r²SCAN left them after a search in PBEsol, and corrected for its size", "program": "VASP 6.6.1, with our DFT code for the band gap and the permittivities, and pydefect 0.10.1 for the correction", "known_error": "Seventeen donors' levels were 0.19 eV from measured ones on average, but the six deeper than 0.1 eV were 0.4 off and the worst 1.7."}, "notes": ["Charges from +1 to −3 were calculated, in a supercell of 72 atoms whose images lie 9.9 Å apart. There, at one mean-value k-point, away from Γ, VASP relaxed 17 defect structures with PBEsol, and then, with r²SCAN, the best at each charge that the defect held. A relaxation stops, often at its first step in the second functional, once it is predicted to gain under 4 meV more in the first or 8 meV in the second, and that gain is counted. One that runs out of steps may have up to 50 meV left. The size correction (after Kumagai and Oba) uses a static permittivity of 23 to 25 by axis.", "Each charge's spin was chosen at a k-point that splits degenerate levels, and in PBEsol unless another came close there, so a higher one may be the true one. Only the nearest neighbours are listed, so longer bonds may be left out.", "In our tests on nine oxides of Zn, Cd or main-group metals, DD-RSH-CAM's gap was always wider than the measured one, by 0.7 eV on average. So this gap may be too wide, and levels may lie nearer one edge or both than is given.", "The remaining notes are on the crystal's structure and ground state.", "With spin–orbit coupling a gap in r²SCAN is usually too narrow, so it needn't be nearer the real one than the gap without."], "caution": "Some of these results are doubtful; see the notes after them.", "structure": {"cell": {"a": 5.357, "c": 4.965}, "sites": [["Bi", "1a", 0, 0, 0], ["Sn", "1d", "1/3", "2/3", 0.5], ["Sb", "1f", "2/3", "1/3", 0.5], ["O", "6l", 0.3697, 0.01, 0.2791]], "relaxed_in": "r²SCAN", "starting_structure": "a calculated one, made by putting other elements into a structure from the Materials Project or the Crystallography Open Database and relaxing it with the learned potential PET-OMat"}, "values": {"host_band_gap_eV": 4.21, "stable_charges": null, "transition_levels": [{"charges": "+1/0", "above_valence_band_eV": 3.11, "below_conduction_band_eV": 1.1}, {"charges": "0/-2", "above_valence_band_eV": null, "below_conduction_band_eV": null}]}, "ground_state": {"method": "r²SCAN", "program": "our DFT code", "energy_above_hull_meV_per_atom": 30, "magnetic_order": "none"}, "notes_on_the_results": {"notes": ["VASP then ran DD-RSH-CAM on six of the defect's structures and on the perfect cell, with the atoms held. Those are the states that were stable in r²SCAN or might become so, with any other spin that lay lowest in PBEsol but that neither of the two could hold, and the hybrid hasn't tested any other charge. The valence-band top is the perfect cell's highest level, moved by r²SCAN's step from its k-point to the true top, and the gap of 4.2 eV is DD-RSH-CAM's by our DFT code. These values leave out spin–orbit coupling, which narrows the ground state's gap by 0.39 eV. DD-RSH-CAM's share of exact exchange falls from 100% at short range to 21% at long range, which is the inverse of the crystal's electronic permittivity, and is half way between at 0.4 Å.", "The study in r²SCAN has these doubts. At a charge of −3, but for the move of the conduction-band bottom to HSE06's, electrons are bound hardly more deeply than in the perfect crystal, if at all, and may lie on the host. So that charge isn't counted. Whether a charge more negative than −1 is stable isn't known, since that turns on an energy that this method can't give. The hybrid ran only on its structures, so a level beside a charge of −3 isn't settled here either.", "At a charge of −1 it was run only without spin, between two states that have spin. So a lower state there may have been missed, and the level that skips it isn't settled.", "As the Fermi level rises through the gap, the defect's charge seems to go from +1 to 0, then −2. (+1/0) lies 3.11 eV above the valence-band top and 1.10 eV below the conduction-band bottom. (0/−2) isn't settled, and came out 3.98 eV above the valence-band top and 0.23 eV below the conduction-band bottom. It takes more than one electron at once, but there the charge −1 lies 0.08 eV higher, so near that a negative U isn't shown.", "Counting from the valence-band top, the study from r²SCAN's energies, in HSE06's gap of 3.4 eV, has (+1/0) at 2.48 eV; (0/−1) unsettled at 3.34 eV; (−1/−3) at 3.41 eV. That puts (+1/0) 0.96 eV and (−1/−3) 0.04 eV below HSE06's conduction-band bottom. That study's energy at a charge of 0 isn't plain r²SCAN's, whose self-interaction tends to spread a carrier. The trapped electron's energy is taken from its orbital, as calculated in the same structure without that carrier. Not all of that study's levels are settled.", "At a charge of +1, it has 6 O at 2.02 Å, where Sn had 6 O at 2.07 Å. At a charge of 0, with one unpaired electron and 82% of the atoms' spin on one Nb, it has 6 O at 2.02 to 2.15 Å, where Sn had 6 O at 2.07 Å. At a charge of −2, with one unpaired electron and 79% of the atoms' spin on one Nb, it has 6 O at 1.87 to 2.15 Å, where Sn had 6 O at 2.07 Å.", "At a charge of −3, DD-RSH-CAM leaves a force of 1.1 eV/Å, net of any in the perfect cell, on an atom of a localised state that misses being stable by 0.17 eV, so that state might gain up to some tenths of an eV by relaxing. With self-interaction taken out, the study in r²SCAN traps an electron 0.96 eV from the conduction-band bottom, at a charge of 0. Methods can differ by half an eV or more on such a carrier, even on one structure.", "Where Nb has a partly filled d or f shell, its levels are less sure, since its structures and spins come from semilocal functionals, and a hybrid too can misplace such a shell. That near the conduction-band bottom, and at so high a charge, (0/−2) may not lie in the gap at all, given the error of the correction for the cell's size.", "Another form of this crystal is 1 meV per atom lower, so this one may be unstable to a distortion that this supercell can't hold.", "The remaining notes are on the crystal's structure and ground state.", "Without spin–orbit coupling, a wide gap in r²SCAN of an oxide of Bi is typically within about 10% of the measured edge of absorption."]}, "run_times": {"this_property": ["Our DFT code, r²SCAN DFPT permittivity and Born charges with their ground state (9 atoms, 96 k-points, further k-points of its own for the field's response): 19 s on 4 vCPUs (Intel Xeon 6975P-C).", "Our DFT code, RPA@r²SCAN dielectric matrix at one q-point with its ground state (9 atoms, 2×2×2 k-mesh, 1,108 empty bands, 150 eV screening cutoff): 18 s on 16 vCPUs (Intel Xeon).", "Our DFT code, DD-RSH-CAM single point (9 atoms, 96 k-points): 42 s on 16 vCPUs (Intel Xeon).", "Our DFT code, DD-RSH-CAM's screened stand-in single point with band energies (9 atoms, 96 k-points, bands at 2 k-points): 89 s on 16 vCPUs (Intel Xeon).", "Our DFT code, r²SCAN single point (9 atoms, 96 k-points): 7 s on 4 vCPUs (AMD EPYC).", "Our DFT code, HSE06 single point with band energies (9 atoms, 96 k-points, bands at 2 k-points): 46 s on 16 vCPUs (Intel Xeon).", "Our DFT code, r²SCAN single point with band energies (9 atoms, 150 k-points, bands at 4 k-points): 14 s on 4 vCPUs (Intel Xeon).", "Our DFT code, r²SCAN DFPT Γ-point phonons, permittivity and Born charges with their ground state (9 atoms, 96 k-points, further k-points of its own for the field's response): 39 s on 16 vCPUs (Intel Xeon).", "pydefect, finite-size charge corrections, 27 runs: 2 to 5 s each on 4 vCPUs (AMD EPYC), summing to 78 s.", "Its runs, timed or not, include those on the perfect crystal, and the semilocal search for the defect's structures."]}}